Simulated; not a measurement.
{"formula": "Fe2P2O7", "space_group": "P2_1/c", "property": "infrared spectrum", "method": {"name": "r²SCAN+U (U = 2.5 eV on Fe), from the harmonic vibrations at Γ and the Born charges, with those charges from Berry phases, and with the electronic permittivity in HSE06", "program": "dft", "known_error": "In our tests of r²SCAN on 200 measured infrared and Raman lines of 41 crystals, half of the frequencies were within 1.6% and nine in ten within 7%, soft ones worst, but no intensity was compared with a measurement; none of those tests was on a magnet."}, "notes": ["In our tests HSE06's electronic permittivity was 5% below the measured one in MnO, and 7 to 25% below PBEsol+U's in four oxides.", "By symmetry, the optical modes are 15Ag + 15Bg, seen in Raman spectra alone; and 17Au + 16Bu, seen in infrared spectra alone.", "Only a few kinds of bond are examined in naming a mode's motion, so it may also stretch others.", "The lines are at their harmonic, transverse frequencies. Stability away from Γ wasn't calculated. Intensities are areas, averaged over directions and for a mole of the formula as it's written. A relative one has the largest as 100, and is null where symmetry forbids the line. Brackets give the direction of the field that is absorbed. Only the main shares of the kinetic energy are given.", "The remaining notes are on the crystal's structure and ground state.", "In our tests on oxides, the gap in r²SCAN with a U missed measured ones by 0.5 eV on average, and was about as often too wide as too narrow.", "r²SCAN+U can choose the wrong magnetic order, or give one to a crystal that really has none."], "caution": "The crystal's structure or ground state is in some doubt; see the notes after the results.", "structure": {"cell": {"a": 4.509, "b": 9.991, "c": 5.459, "beta": 97.06}, "sites": [["Fe", "4e", 0.3853, 0.1568, 0.5992], ["P", "4e", 0.1444, 0.6104, 0.3452], ["O", "2a", 0, 0, 0], ["O", "4e", 0.1114, 0.2004, 0.2603], ["O", "4e", 0.288, 0.5381, 0.1432], ["O", "4e", 0.3793, 0.6812, 0.524]], "relaxed_in": "r²SCAN+U (U = 2.5 eV on Fe)", "starting_structure": "a measured one from the Crystallography Open Database"}, "values": {"infrared_active_lines": 33, "strongest_line_cm-1": 1060, "its_intensity_km_per_mol": 1990, "total_intensity_km_per_mol": 8817, "highest_polar_longitudinal_frequency_cm-1": 1217, "lines": [{"frequency_cm-1": 68, "symmetry": "Bu (⊥ b)", "relative_intensity": 3, "raman_active": false, "kinetic_energy": "O 80%, Fe 16%", "motion": "bends P₂O₇ groups"}, {"frequency_cm-1": 81, "symmetry": "Au (∥ b)", "relative_intensity": 0, "raman_active": false, "kinetic_energy": "O 77%, P 17%"}, {"frequency_cm-1": 88, "symmetry": "Ag", "relative_intensity": null, "raman_active": true, "kinetic_energy": "Fe 59%, O 30%"}, {"frequency_cm-1": 118, "symmetry": "Ag", "relative_intensity": null, "raman_active": true, "kinetic_energy": "Fe 81%"}, {"frequency_cm-1": 123, "symmetry": "Bu (⊥ b)", "relative_intensity": 0, "raman_active": false, "kinetic_energy": "O 87%", "motion": "bends P₂O₇ groups"}, {"frequency_cm-1": 132, "symmetry": "Au (∥ b)", "relative_intensity": 0, "raman_active": false, "kinetic_energy": "O 60%, Fe 23%, P 17%"}, {"frequency_cm-1": 135, "symmetry": "Au (∥ b)", "relative_intensity": 0, "raman_active": false, "kinetic_energy": "Fe 70%, O 27%"}, {"frequency_cm-1": 136, "symmetry": "Bg", "relative_intensity": null, "raman_active": true, "kinetic_energy": "Fe 97%"}, {"frequency_cm-1": 152, "symmetry": "Au (∥ b)", "relative_intensity": 2, "raman_active": false, "kinetic_energy": "O 59%, Fe 36%"}, {"frequency_cm-1": 166, "symmetry": "Bu (⊥ b)", "relative_intensity": 5, "raman_active": false, "kinetic_energy": "Fe 69%, O 21%"}, {"frequency_cm-1": 180, "symmetry": "Ag", "relative_intensity": null, "raman_active": true, "kinetic_energy": "Fe 57%, O 30%"}, {"frequency_cm-1": 182, "symmetry": "Bg", "relative_intensity": null, "raman_active": true, "kinetic_energy": "Fe 73%, O 17%"}, {"frequency_cm-1": 209, "symmetry": "Bu (⊥ b)", "relative_intensity": 6, "raman_active": false, "kinetic_energy": "O 81%, Fe 17%", "motion": "bends P₂O₇ groups"}, {"frequency_cm-1": 210, "symmetry": "Ag", "relative_intensity": null, "raman_active": true, "kinetic_energy": "O 77%, Fe 19%", "motion": "turns P₂O₇ groups"}, {"frequency_cm-1": 211, "symmetry": "Au (∥ b)", "relative_intensity": 0, "raman_active": false, "kinetic_energy": "O 67%, P 20%"}, {"frequency_cm-1": 212, "symmetry": "Bg", "relative_intensity": null, "raman_active": true, "kinetic_energy": "O 81%", "motion": "turns P₂O₇ groups"}, {"frequency_cm-1": 225, "symmetry": "Au (∥ b)", "relative_intensity": 0, "raman_active": false, "kinetic_energy": "O 50%, Fe 49%"}, {"frequency_cm-1": 228, "symmetry": "Bg", "relative_intensity": null, "raman_active": true, "kinetic_energy": "Fe 71%, O 23%"}, {"frequency_cm-1": 233, "symmetry": "Bu (⊥ b)", "relative_intensity": 4, "raman_active": false, "kinetic_energy": "O 44%, Fe 42%"}, {"frequency_cm-1": 244, "symmetry": "Ag", "relative_intensity": null, "raman_active": true, "kinetic_energy": "O 54%, Fe 36%", "motion": "stretches Fe–O"}, {"frequency_cm-1": 247, "symmetry": "Bu (⊥ b)", "relative_intensity": 12, "raman_active": false, "kinetic_energy": "O 56%, Fe 28%, P 16%"}, {"frequency_cm-1": 271, "symmetry": "Bg", "relative_intensity": null, "raman_active": true, "kinetic_energy": "O 67%, Fe 20%", "motion": "turns P₂O₇ groups"}, {"frequency_cm-1": 271, "symmetry": "Au (∥ b)", "relative_intensity": 7, "raman_active": false, "kinetic_energy": "O 64%, Fe 26%", "motion": "stretches Fe–O"}, {"frequency_cm-1": 305, "symmetry": "Bu (⊥ b)", "relative_intensity": 11, "raman_active": false, "kinetic_energy": "O 53%, Fe 33%", "motion": "stretches Fe–O"}, {"frequency_cm-1": 305, "symmetry": "Ag", "relative_intensity": null, "raman_active": true, "kinetic_energy": "O 62%, Fe 30%", "motion": "turns P₂O₇ groups"}, {"frequency_cm-1": 310, "symmetry": "Bg", "relative_intensity": null, "raman_active": true, "kinetic_energy": "O 71%, P 21%", "motion": "turns P₂O₇ groups"}, {"frequency_cm-1": 331, "symmetry": "Au (∥ b)", "relative_intensity": 8, "raman_active": false, "kinetic_energy": "O 59%, Fe 31%", "motion": "stretches Fe–O"}, {"frequency_cm-1": 358, "symmetry": "Ag", "relative_intensity": null, "raman_active": true, "kinetic_energy": "O 87%", "motion": "bends P₂O₇ groups"}, {"frequency_cm-1": 361, "symmetry": "Bg", "relative_intensity": null, "raman_active": true, "kinetic_energy": "O 82%, P 17%", "motion": "bends P₂O₇ groups"}, {"frequency_cm-1": 376, "symmetry": "Ag", "relative_intensity": null, "raman_active": true, "kinetic_energy": "O 84%", "motion": "bends P₂O₇ groups"}, {"frequency_cm-1": 388, "symmetry": "Bg", "relative_intensity": null, "raman_active": true, "kinetic_energy": "O 89%", "motion": "bends P₂O₇ groups"}, {"frequency_cm-1": 420, "symmetry": "Au (∥ b)", "relative_intensity": 0, "raman_active": false, "kinetic_energy": "O 93%", "motion": "bends P₂O₇ groups"}, {"frequency_cm-1": 429, "symmetry": "Bu (⊥ b)", "relative_intensity": 2, "raman_active": false, "kinetic_energy": "O 96%", "motion": "bends P₂O₇ groups"}, {"frequency_cm-1": 431, "symmetry": "Ag", "relative_intensity": null, "raman_active": true, "kinetic_energy": "O 90%", "motion": "bends P₂O₇ groups"}, {"frequency_cm-1": 454, "symmetry": "Bg", "relative_intensity": null, "raman_active": true, "kinetic_energy": "O 80%, P 16%", "motion": "bends P₂O₇ groups"}, {"frequency_cm-1": 457, "symmetry": "Bu (⊥ b)", "relative_intensity": 3, "raman_active": false, "kinetic_energy": "O 96%", "motion": "bends P₂O₇ groups"}, {"frequency_cm-1": 486, "symmetry": "Au (∥ b)", "relative_intensity": 3, "raman_active": false, "kinetic_energy": "O 88%", "motion": "bends P₂O₇ groups"}, {"frequency_cm-1": 513, "symmetry": "Bu (⊥ b)", "relative_intensity": 6, "raman_active": false, "kinetic_energy": "O 68%, P 28%", "motion": "bends P₂O₇ groups"}, {"frequency_cm-1": 513, "symmetry": "Au (∥ b)", "relative_intensity": 10, "raman_active": false, "kinetic_energy": "O 64%, P 35%", "motion": "bends P₂O₇ groups"}, {"frequency_cm-1": 522, "symmetry": "Ag", "relative_intensity": null, "raman_active": true, "kinetic_energy": "O 70%, P 28%", "motion": "bends P₂O₇ groups"}, {"frequency_cm-1": 529, "symmetry": "Bg", "relative_intensity": null, "raman_active": true, "kinetic_energy": "O 67%, P 30%", "motion": "bends P₂O₇ groups"}, {"frequency_cm-1": 532, "symmetry": "Au (∥ b)", "relative_intensity": 24, "raman_active": false, "kinetic_energy": "O 79%, P 20%", "motion": "bends P₂O₇ groups"}, {"frequency_cm-1": 550, "symmetry": "Bu (⊥ b)", "relative_intensity": 12, "raman_active": false, "kinetic_energy": "O 78%, P 22%", "motion": "bends P₂O₇ groups"}, {"frequency_cm-1": 556, "symmetry": "Ag", "relative_intensity": null, "raman_active": true, "kinetic_energy": "O 71%, P 24%", "motion": "bends P₂O₇ groups"}, {"frequency_cm-1": 580, "symmetry": "Bg", "relative_intensity": null, "raman_active": true, "kinetic_energy": "O 85%", "motion": "bends P₂O₇ groups"}, {"frequency_cm-1": 582, "symmetry": "Au (∥ b)", "relative_intensity": 2, "raman_active": false, "kinetic_energy": "O 76%, P 22%", "motion": "bends P₂O₇ groups"}, {"frequency_cm-1": 593, "symmetry": "Bu (⊥ b)", "relative_intensity": 18, "raman_active": false, "kinetic_energy": "O 69%, P 27%", "motion": "bends P₂O₇ groups"}, {"frequency_cm-1": 709, "symmetry": "Ag", "relative_intensity": null, "raman_active": true, "kinetic_energy": "P 63%, O 37%", "motion": "stretches P–O symmetrically"}, {"frequency_cm-1": 711, "symmetry": "Bg", "relative_intensity": null, "raman_active": true, "kinetic_energy": "P 60%, O 40%", "motion": "stretches P–O symmetrically"}, {"frequency_cm-1": 938, "symmetry": "Au (∥ b)", "relative_intensity": 17, "raman_active": false, "kinetic_energy": "O 88%", "motion": "stretches P–O"}, {"frequency_cm-1": 952, "symmetry": "Bu (⊥ b)", "relative_intensity": 42, "raman_active": false, "kinetic_energy": "O 86%", "motion": "stretches P–O"}, {"frequency_cm-1": 1037, "symmetry": "Bg", "relative_intensity": null, "raman_active": true, "kinetic_energy": "O 80%, P 20%", "motion": "stretches P–O symmetrically"}, {"frequency_cm-1": 1043, "symmetry": "Ag", "relative_intensity": null, "raman_active": true, "kinetic_energy": "O 81%, P 19%", "motion": "stretches P–O symmetrically"}, {"frequency_cm-1": 1050, "symmetry": "Au (∥ b)", "relative_intensity": 65, "raman_active": false, "kinetic_energy": "O 58%, P 42%", "motion": "stretches P–O antisymmetrically"}, {"frequency_cm-1": 1060, "symmetry": "Bu (⊥ b)", "relative_intensity": 100, "raman_active": false, "kinetic_energy": "O 58%, P 42%", "motion": "stretches P–O antisymmetrically"}, {"frequency_cm-1": 1064, "symmetry": "Ag", "relative_intensity": null, "raman_active": true, "kinetic_energy": "O 56%, P 44%", "motion": "stretches P–O antisymmetrically"}, {"frequency_cm-1": 1091, "symmetry": "Au (∥ b)", "relative_intensity": 0, "raman_active": false, "kinetic_energy": "O 59%, P 40%", "motion": "stretches P–O antisymmetrically"}, {"frequency_cm-1": 1092, "symmetry": "Ag", "relative_intensity": null, "raman_active": true, "kinetic_energy": "O 58%, P 42%", "motion": "stretches P–O antisymmetrically"}, {"frequency_cm-1": 1095, "symmetry": "Bg", "relative_intensity": null, "raman_active": true, "kinetic_energy": "O 58%, P 42%", "motion": "stretches P–O antisymmetrically"}, {"frequency_cm-1": 1101, "symmetry": "Bu (⊥ b)", "relative_intensity": 61, "raman_active": false, "kinetic_energy": "O 76%, P 24%", "motion": "stretches P–O antisymmetrically"}, {"frequency_cm-1": 1108, "symmetry": "Bg", "relative_intensity": null, "raman_active": true, "kinetic_energy": "O 58%, P 42%", "motion": "stretches P–O antisymmetrically"}, {"frequency_cm-1": 1115, "symmetry": "Au (∥ b)", "relative_intensity": 17, "raman_active": false, "kinetic_energy": "O 94%", "motion": "stretches P–O antisymmetrically"}, {"frequency_cm-1": 1181, "symmetry": "Bu (⊥ b)", "relative_intensity": 0, "raman_active": false, "kinetic_energy": "O 73%, P 27%", "motion": "stretches P–O antisymmetrically"}]}, "ground_state": {"method": "r²SCAN+U", "program": "dft", "energy_above_hull_meV_per_atom": 0, "magnetic_order": "antiferromagnetic"}, "notes_on_the_results": {"notes": ["The Born charges, as means over directions and each element's atoms, are 2.41 for Fe, 3.99 for P and −1.83 for O. A line's dipole needn't follow from the mean Born charges, since their principal values run from −4.23 to −0.97 for O.", "The remaining notes are on the crystal's structure and ground state.", "Its volume ends 7% larger than in the measured structure from which it began, which is beyond the usual error."]}, "run_times": {"this_property": ["r²SCAN+U finite-difference Γ-point phonons with their ground state (22 atoms, 40 k-points, spin-polarised): 44 min on 16 vCPUs (AMD EPYC).", "r²SCAN+U single point with Berry-phase polarisation, 34 runs (22 atoms, 75 k-points, spin-polarised): 78 s to 2.5 min each on 16 vCPUs (AMD EPYC), summing to 70 min.", "HSE06 single point (22 atoms, 12 k-points, spin-polarised): 3.8 min on 16 vCPUs (AMD EPYC).", "HSE06 DFPT permittivity and Born charges with their ground state (22 atoms, 12 k-points, spin-polarised): 22 min on 16 vCPUs (AMD EPYC).", "Together these used 37 vCPU-hours."]}}